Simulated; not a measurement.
{"formula": "Ca2(O2)F2", "space_group": "C2/m", "property": "electric field gradients and quadrupole couplings", "method": {"name": "r²SCAN", "program": "dft", "known_error": "In our tests on 74 crystals, 83 quadrupole couplings of various elements lay typically 10% from the measured ones, and within 25% four times in five, though small ones can be far off."}, "notes": ["The gradients are for atoms at rest. Vzz is the tensor's principal value of largest size. A coupling is the size of eQVzz/h, for the isotope's tabulated quadrupole moment Q (Stone, IAEA, INDC(NDS)-0833, 2021).", "The remaining notes are on the crystal's structure and ground state.", "The gap in r²SCAN is typically 20 to 30% too narrow, by our tests."], "caution": "The crystal's structure or ground state is in some doubt; see the notes after the results.", "structure": {"cell": {"a": 5.994, "b": 4.197, "c": 6.156, "beta": 93.66}, "sites": [["Ca", "4i", 0.1999, 0, 0.759], ["O", "4g", 0, 0.3235, 0], ["F", "4i", 0.189, 0, 0.3758]], "relaxed_in": "r²SCAN", "starting_structure": "a calculated one from the Open Quantum Materials Database"}, "values": {"sites": {"Ca": {"Vzz_1e21_V_per_m2": 1.65, "asymmetry": 0.14, "isotope": "43Ca", "quadrupole_coupling_size_MHz": 1.62, "highest_NQR_line_MHz": 0.347}, "O": {"Vzz_1e21_V_per_m2": 30.1, "asymmetry": 0.06, "Vzz_axis": "along b (towards a neighbouring O)", "isotope": "17O", "quadrupole_coupling_size_MHz": 18.6, "highest_NQR_line_MHz": 5.59}, "F": {"Vzz_1e21_V_per_m2": -1.31, "asymmetry": 0.7}}}, "ground_state": {"method": "r²SCAN", "program": "dft", "energy_above_hull_meV_per_atom": 27, "magnetic_order": "none"}, "notes_on_the_results": {"notes": ["By Löwdin's projections, O's p orbital along the axis of Vzz holds 1.04 electrons, and the two across it 1.82 each on average. These counts move charge from anions to cations, so they compare only between sites with like neighbours, and to about 0.03 electron. In our tests such counts followed large changes of a gradient, but not always those of about 10%.", "The remaining notes are on the crystal's structure and ground state.", "Another structure of this formula, one from OQMD in space group C2/m too but with its atoms arranged differently, lies 22 meV per atom below the crystal."]}, "run_times": {"this_property": ["r²SCAN single point with electric field gradients (6 atoms, 486 k-points): 8 s on 4 vCPUs (AMD EPYC).", "r²SCAN single point (6 atoms, 486 k-points): 13 s on 4 vCPUs (AMD EPYC).", "Together these used 84 vCPU-seconds."]}}